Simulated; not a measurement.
{"formula": "Hf2ZrP", "space_group": "Cmcm", "property": "electric field gradients and quadrupole couplings", "method": {"name": "r²SCAN", "program": "dft", "known_error": "In our tests on 74 crystals, 83 quadrupole couplings of various elements lay typically 10% from the measured ones, and within 25% four times in five, though small ones can be far off."}, "notes": ["The gradients are for atoms at rest. Vzz is the tensor's principal value of largest size. A coupling is the size of eQVzz/h, for the isotope's tabulated quadrupole moment Q (Stone, IAEA, INDC(NDS)-0833, 2021).", "Spin–orbit coupling is left out, which can move the gradients at and beside Hf. In our tests it moved some heavy elements' by next to nothing, and Bi's in Bi₂Se₃ by over half."], "caution": "Some of these results are doubtful; see the notes after them.", "values": {"sites": {"Hf": {"Vzz_1e21_V_per_m2": -3.88, "asymmetry": 0.5, "Vzz_axis": "along b (towards a neighbouring Hf)", "isotope": "177Hf", "quadrupole_coupling_size_MHz": 316, "highest_NQR_line_MHz": 66.0}, "Zr": {"Vzz_1e21_V_per_m2": 6.97, "asymmetry": 0.94, "isotope": "91Zr", "quadrupole_coupling_size_MHz": 29.7, "highest_NQR_line_MHz": 7.92}, "P": {"Vzz_1e21_V_per_m2": -1.86, "asymmetry": 0.9}}}, "structure": {"cell": {"a": 3.595, "b": 10.386, "c": 8.307}, "sites": [["Hf", "8f", 0, 0.1386, 0.0437], ["Zr", "4c", 0, 0.4389, 0.25], ["P", "4c", 0, 0.7307, 0.25]], "relaxed_in": "r²SCAN", "starting_structure": "a calculated one from the Alexandria database"}, "ground_state": {"method": "r²SCAN", "program": "dft", "energy_above_hull_meV_per_atom": 2, "magnetic_order": "none"}, "notes_on_the_results": {"notes": ["At Zr and P, a coarser mesh of k-points may change the gradient by up to a quarter, or by 0.04 × 10²¹ V/m² where it is small.", "Where the asymmetry is near 1, Vzz's sign and axis say little."]}, "run_times": {"this_property": ["r²SCAN single point with electric field gradients, 2 runs (8 atoms): 13 s (1,176 k-points) and 24 s (2,688 k-points) on 16 vCPUs (AMD EPYC)."]}}